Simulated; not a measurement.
{"material": "amorphous SiO₂/largely crystalline HfO₂ with an oxide layer of 75% Te and 25% Sr", "family": "dipole layers between amorphous silica and largely crystalline hafnia", "design": {"dopant": "Sr", "codopant": "Te", "share": 75}, "added_cations_1e14_per_cm2": {"Sr": 1.81, "Te": 5.44}, "method": "Learned potentials made this structure. NEP89 quenched the two films, and PET-MAD relaxed them, and then, with every mass set to 25 u, melted the middle of the stack at 5000 K, held it at 3200 K for 4.5 ps, cooled it to 1400 K in 9 ps and then to 100 K, and relaxed it. r²SCAN at 500 eV (PAW, Γ point, dipole correction) then relaxed it for up to 12 steps, towards 0.12 eV/Å. Atoms tagged 0 stayed where the potentials put them, and those tagged 2 moved as one body. The undoped stacks' and crystalline oxides' values were calculated beforehand in the DFT code, with the same PAW files. A threshold shift is the vacuum step of a blank, which is the same stack with a layer of HfO₂, less this stack's.", "check_against_measurements": "This method missed its check: for six elements, differences between mean shifts were 0.32 V off, where 0.25 was allowed and predicting no change gives 0.44. That supports a large change's direction, and not its size. The other quantities are unchecked. Measured with Sr alone, in other stacks: the most negative of five caps of unknown dose (Kirsch et al., Applied Physics Letters, 2008), whose shifts were 0.25 to 0.6 V in size (Sivasubramani et al., VLSI Symposium 2007). No measured shift was compared for Te.", "limits": "There is no silicon channel, gate metal or fixed charge, and the layer was put at the interface by hand. The potentials have no explicit long-range electrostatics. PET-MAD's energies favour large dipoles more than r²SCAN's do, so it probably exaggerates differences between layers. The slab's free faces can set its gap. The melt's height is fixed by an assumed volume for each oxide, which the added thickness mostly repeats.", "note": "This is one small glass. Its step scatters from glass to glass by 0.6 to 1.2 V, depending on the layer, so only the mean of many is a prediction. A state's shares are as the DFT code divides it among the atoms, and another division would give other shares.", "zero_of_the_shifts": "The blank only adds HfO₂ to HfO₂, which should shift nothing, yet its vacuum step lies 0.26 ± 0.05 V from that of the stack with no layer, for an unknown cause. So the zero of these shifts is unsure by about that much, and those from the blank were mostly more negative than the measured ones.", "threshold_shift_of_all_cells_V": {"mean": -0.873, "standard_error": 0.079, "cells": 127, "mean_from_the_stack_with_no_layer": -0.61}, "r2SCAN": {"vacuum_step_hafnia_less_silica_eV": -0.719, "slab_gap_eV": 3.421, "highest_filled_state_shares": {"Si": 0.01, "O": 0.8, "Hf": 0.02, "Te": 0.18, "Sr": 0.0}, "lowest_empty_state_shares": {"Si": 0.04, "O": 0.48, "Hf": 0.0, "Te": 0.48, "Sr": 0.0}, "threshold_shift_V": -1.586, "largest_force_left_eV_per_angstrom": 0.166, "dopants": {"Sr": {"effective_coordination_number": 5.9, "oxygen_bond_angstrom": 2.548, "share_of_its_oxygens_on_Si": 0.42, "share_of_its_oxygens_on_Hf": 0.5}, "Te": {"effective_coordination_number": 3.24, "oxygen_bond_angstrom": 1.922, "share_of_its_oxygens_on_Si": 0.37, "share_of_its_oxygens_on_Hf": 0.42}}, "Si_O_Si_bridges": 43, "oxygens_on_one_Si": 10, "O_O_bonds": 0}, "structure_from_the_learned_potentials": {"cell_angstrom": [10.5, 10.5, 30.0], "elements": "Si O Si Si Si O O Si O O Si O O O O O Si O Si O O O O Si O Si Si O O O O Si O O O Si Si Si O O O Si Si Si Si O Si O O O O O O Si O O Si O O O O O O O O O Si O O Si O O Hf Hf O O O O Hf O Hf O O O O O O O Hf O O O O Hf Hf O O O Hf Hf O O Hf Hf O O O Hf O O O O O O O Hf Hf O Hf O O O O O O O O Hf O Hf O Hf Hf O O Hf O Hf O Hf O Hf Hf O O O O Te Te O O Te O O O Sr O Te O Te Sr O O Te O O", "tags": "0001010000011000011101010110001101000011101101101010110000110100111010112122212111221112112122221221222122112211222122111122111212112112212211111111111111111111111111", "positions_angstrom": [[4.517, 4.554, 6.288], [3.075, 4.313, 6.982], [4.161, 9.939, 6.305], [7.631, 6.479, 13.044], [8.043, 7.101, 6.371], [4.123, 0.379, 10.36], [4.951, 3.144, 5.632], [3.866, 0.668, 8.786], [1.1, 3.578, 8.648], [8.564, 9.489, 8.737], [5.426, 1.963, 6.649], [7.849, 2.883, 11.972], [8.433, 5.475, 12.064], [9.339, 2.092, 8.376], [1.422, 2.11, 6.541], [8.844, 5.83, 5.774], [1.598, 0.598, 7.122], [3.59, 7.083, 14.866], [3.726, 9.755, 11.486], [6.788, 8.572, 10.371], [9.036, 8.365, 6.433], [1.445, 7.506, 13.4], [6.899, 2.22, 7.214], [6.432, 5.455, 15.806], [2.257, 0.732, 8.6], [5.738, 7.474, 10.888], [7.986, 9.628, 10.194], [7.51, 6.721, 7.868], [4.508, 1.939, 8.003], [8.569, 0.456, 6.48], [10.441, 9.633, 13.466], [8.972, 9.335, 12.855], [5.689, 4.797, 7.395], [2.422, 2.706, 12.146], [2.621, 10.382, 6.086], [6.006, 6.187, 8.167], [9.541, 4.578, 6.49], [8.461, 1.982, 6.995], [4.34, 8.29, 11.109], [5.66, 6.272, 9.768], [7.941, 0.078, 13.238], [9.264, 9.726, 7.269], [2.42, 6.353, 14.008], [1.463, 9.116, 13.26], [1.624, 3.633, 7.095], [2.148, 9.545, 11.827], [3.94, 10.254, 14.431], [5.227, 0.574, 5.834], [6.218, 6.86, 12.315], [0.638, 4.596, 6.231], [10.476, 8.79, 17.3], [5.017, 7.252, 7.446], [9.034, 10.057, 19.252], [4.555, 7.884, 15.916], [9.304, 4.631, 8.124], [4.519, 5.859, 5.297], [5.155, 7.275, 5.82], [0.322, 10.137, 7.314], [6.259, 2.215, 14.266], [2.395, 9.756, 14.429], [6.736, 7.377, 5.436], [7.263, 4.704, 16.953], [4.384, 8.617, 5.399], [4.37, 9.854, 7.945], [8.406, 7.897, 13.38], [9.814, 3.728, 10.563], [9.124, 3.96, 12.029], [8.979, 3.137, 5.973], [4.127, 1.086, 15.285], [10.008, 3.449, 9.008], [3.036, 5.534, 12.756], [9.15, 9.257, 11.254], [3.72, 2.909, 23.183], [1.943, 6.485, 20.614], [8.963, 1.498, 22.697], [3.722, 1.536, 24.657], [1.973, 4.027, 22.88], [3.84, 0.072, 20.679], [0.221, 2.912, 23.178], [7.251, 2.642, 20.819], [5.505, 1.289, 20.46], [8.923, 4.737, 19.188], [5.468, 1.498, 22.697], [3.718, 6.796, 24.628], [0.342, 0.133, 20.851], [8.702, 7.443, 18.885], [5.509, 7.861, 19.185], [1.975, 9.283, 22.869], [5.375, 6.459, 20.577], [2.03, 10.316, 18.968], [7.22, 4.357, 24.701], [0.089, 2.655, 21.028], [3.717, 4.354, 24.703], [0.223, 8.166, 23.149], [5.468, 5.504, 24.266], [8.969, 4.024, 22.886], [7.47, 0.629, 10.5], [3.726, 9.592, 24.687], [8.973, 0.242, 24.274], [0.418, 9.164, 19.366], [5.468, 4.024, 22.891], [0.222, 4.357, 24.696], [7.223, 8.163, 23.153], [3.678, 3.872, 19.19], [0.22, 6.796, 24.621], [5.466, 6.751, 22.675], [3.826, 2.618, 20.99], [8.917, 6.307, 20.608], [5.478, 9.281, 22.872], [1.972, 6.756, 22.67], [0.14, 7.873, 20.956], [5.355, 5.134, 18.958], [7.218, 1.538, 24.658], [0.224, 9.594, 24.687], [0.222, 1.538, 24.648], [8.988, 1.096, 20.656], [3.724, 8.164, 23.15], [7.218, 6.797, 24.629], [7.016, 4.024, 19.128], [3.639, 5.308, 20.737], [7.104, 5.329, 20.747], [7.616, 9.077, 17.214], [8.964, 6.753, 22.671], [7.227, 9.593, 24.692], [7.164, 0.092, 20.841], [3.147, 4.244, 17.147], [3.701, 7.876, 21.008], [1.972, 5.504, 24.259], [7.324, 7.859, 21.032], [7.218, 2.91, 23.184], [0.219, 5.335, 20.84], [7.163, 9.116, 19.385], [8.97, 5.504, 24.262], [1.86, 5.129, 19.011], [5.591, 10.382, 18.819], [5.475, 0.242, 24.276], [1.976, 1.5, 22.695], [0.223, 3.822, 19.363], [8.973, 9.281, 22.87], [1.976, 0.242, 24.273], [5.205, 4.6, 15.178], [2.112, 1.183, 20.582], [3.765, 9.054, 19.188], [5.428, 2.598, 18.842], [5.047, 9.199, 15.04], [3.85, 8.506, 17.194], [8.537, 1.741, 16.18], [8.98, 7.728, 17.003], [9.971, 1.4, 17.279], [2.011, 7.797, 19.11], [9.134, 2.157, 18.881], [2.028, 5.82, 17.03], [1.631, 5.396, 15.048], [7.463, 5.755, 14.513], [1.989, 2.594, 19.2], [9.556, 4.302, 15.468], [0.26, 3.106, 17.202], [4.549, 3.038, 14.296], [4.395, 10.374, 12.849], [6.82, 1.366, 12.232], [6.33, 0.611, 16.478], [5.005, 3.659, 12.391], [10.014, 3.73, 13.278], [3.338, 4.102, 11.481], [5.814, 6.901, 16.22], [0.114, 5.794, 17.188]]}, "structure_after_r2SCAN": {"cell_angstrom": [10.5, 10.5, 30.0], "elements": "Si O Si Si Si O O Si O O Si O O O O O Si O Si O O O O Si O Si Si O O O O Si O O O Si Si Si O O O Si Si Si Si O Si O O O O O O Si O O Si O O O O O O O O O Si O O Si O O Hf Hf O O O O Hf O Hf O O O O O O O Hf O O O O Hf Hf O O O Hf Hf O O Hf Hf O O O Hf O O O O O O O Hf Hf O Hf O O O O O O O O Hf O Hf O Hf Hf O O Hf O Hf O Hf O Hf Hf O O O O Te Te O O Te O O O Sr O Te O Te Sr O O Te O O", "tags": "0001010000011000011101010110001101000011101101101010110000110100111010112122212111221112112122221221222122112211222122111122111212112112212211111111111111111111111111", "positions_angstrom": [[4.517, 4.554, 6.288], [3.075, 4.313, 6.982], [4.161, 9.939, 6.305], [7.781, 6.341, 12.93], [8.043, 7.101, 6.371], [4.143, 0.382, 10.353], [4.951, 3.144, 5.632], [3.866, 0.668, 8.786], [1.1, 3.578, 8.648], [8.564, 9.489, 8.737], [5.426, 1.963, 6.649], [8.307, 2.702, 12.492], [8.436, 5.361, 11.826], [9.339, 2.092, 8.376], [1.422, 2.11, 6.541], [8.844, 5.83, 5.774], [1.598, 0.598, 7.122], [3.984, 6.864, 14.558], [3.834, 9.744, 11.495], [6.949, 8.562, 10.482], [9.036, 8.365, 6.433], [1.711, 7.245, 13.335], [6.899, 2.22, 7.214], [6.745, 5.187, 15.617], [2.257, 0.732, 8.6], [5.863, 7.462, 10.919], [8.144, 9.618, 10.257], [7.51, 6.721, 7.868], [4.508, 1.939, 8.003], [8.569, 0.456, 6.48], [10.656, 9.357, 13.517], [9.191, 9.166, 12.851], [5.689, 4.797, 7.395], [2.429, 2.596, 12.277], [2.621, 10.382, 6.086], [6.006, 6.187, 8.167], [9.541, 4.578, 6.49], [8.461, 1.982, 6.995], [4.488, 8.304, 11.115], [5.724, 6.292, 9.769], [8.176, -0.109, 13.317], [9.264, 9.726, 7.269], [2.798, 6.1, 13.754], [1.683, 8.862, 13.263], [1.624, 3.633, 7.095], [2.276, 9.431, 11.841], [4.158, 10.048, 14.421], [5.227, 0.574, 5.834], [6.33, 6.784, 12.321], [0.638, 4.596, 6.231], [10.937, 8.236, 17.05], [5.017, 7.252, 7.446], [9.509, 9.551, 19.007], [4.918, 7.624, 15.654], [9.304, 4.631, 8.124], [4.519, 5.859, 5.297], [5.155, 7.275, 5.82], [0.322, 10.137, 7.314], [6.39, 1.981, 14.425], [2.646, 9.454, 14.429], [6.736, 7.377, 5.436], [7.614, 4.388, 16.703], [4.384, 8.617, 5.399], [4.37, 9.854, 7.945], [8.6, 7.716, 13.293], [9.818, 3.57, 10.559], [9.325, 3.982, 12.045], [8.979, 3.137, 5.973], [4.311, 0.801, 15.391], [10.008, 3.449, 9.008], [3.341, 5.439, 12.37], [9.361, 9.196, 11.244], [4.201, 2.41, 22.908], [2.46, 5.978, 20.345], [9.444, 0.999, 22.422], [4.203, 1.037, 24.382], [2.454, 3.528, 22.605], [4.29, -0.403, 20.437], [0.702, 2.413, 22.903], [7.722, 2.159, 20.57], [5.988, 0.784, 20.222], [9.399, 4.239, 18.874], [5.949, 0.999, 22.422], [4.199, 6.297, 24.353], [0.806, -0.383, 20.61], [9.1, 6.943, 18.582], [5.967, 7.376, 18.907], [2.456, 8.784, 22.594], [5.862, 5.973, 20.312], [2.472, 9.843, 18.719], [7.701, 3.858, 24.426], [0.563, 2.168, 20.701], [4.198, 3.855, 24.428], [0.704, 7.668, 22.874], [5.949, 5.006, 23.992], [9.45, 3.525, 22.611], [7.709, 0.632, 10.629], [4.207, 9.094, 24.412], [9.454, -0.257, 24.0], [0.897, 8.662, 19.112], [5.949, 3.525, 22.616], [0.703, 3.858, 24.42], [7.704, 7.664, 22.878], [4.192, 3.347, 18.994], [0.7, 6.297, 24.346], [5.947, 6.252, 22.4], [4.319, 2.128, 20.715], [9.414, 5.806, 20.32], [5.958, 8.782, 22.597], [2.454, 6.257, 22.396], [0.592, 7.359, 20.672], [5.819, 4.627, 18.724], [7.698, 1.04, 24.383], [0.706, 9.095, 24.412], [0.703, 1.039, 24.373], [9.484, 0.611, 20.388], [4.205, 7.665, 22.875], [7.698, 6.298, 24.354], [7.505, 3.533, 18.9], [4.151, 4.802, 20.546], [7.601, 4.84, 20.482], [8.08, 8.698, 16.939], [9.445, 6.254, 22.396], [7.708, 9.094, 24.417], [7.649, -0.399, 20.597], [3.635, 3.59, 16.837], [4.186, 7.377, 20.742], [2.453, 5.006, 23.984], [7.795, 7.36, 20.756], [7.699, 2.411, 22.909], [0.724, 4.839, 20.474], [7.623, 8.636, 19.152], [9.451, 5.005, 23.986], [2.497, 4.616, 18.753], [6.049, 9.89, 18.611], [5.956, -0.257, 24.001], [2.457, 1.001, 22.42], [0.75, 3.362, 18.978], [9.454, 8.782, 22.594], [2.457, -0.257, 23.998], [5.455, 4.439, 14.998], [2.546, 0.7, 20.313], [4.226, 8.59, 18.957], [5.95, 2.076, 18.56], [5.364, 8.994, 14.834], [4.215, 8.198, 16.951], [8.881, 1.364, 15.945], [9.361, 7.332, 16.73], [10.328, 0.864, 16.967], [2.488, 7.308, 18.862], [9.573, 1.644, 18.58], [2.609, 5.226, 16.738], [2.236, 4.966, 14.76], [7.748, 5.499, 14.33], [2.474, 2.107, 18.931], [9.807, 3.839, 15.381], [0.742, 2.48, 16.868], [4.657, 2.788, 14.468], [4.505, 10.384, 12.839], [7.104, 1.284, 12.418], [6.639, 0.315, 16.37], [5.111, 3.249, 12.464], [10.389, 4.152, 13.162], [3.54, 3.736, 11.458], [6.183, 6.667, 16.009], [0.753, 5.03, 17.02]]}, "run_times": ["melt and quench of 2 cells with the learned potential PET-MAD, 64 runs (166 atoms): 2,461 to 4,590 s each on 4 vCPUs (AMD EPYC, Intel Xeon).", "r²SCAN relaxation, 128 runs (166 atoms): 135 to 1,340 s each on 16 vCPUs (AMD EPYC, Intel Xeon).", "HSE06 single point, 3 runs (166 atoms): 553 to 999 s each on 16 vCPUs (AMD EPYC, Intel Xeon)."]}